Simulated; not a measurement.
{"formula": "Ga2TeSeS", "space_group": "Cc", "property": "refractive index and optical absorption", "method": {"name": "r²SCAN+rVV10 by independent particles, moved to HSE06's gap, without excitons, local fields, phonons or spin–orbit coupling", "program": "dft", "known_error": "In our tests on 54 crystals with direct gaps over 1.2 eV, it missed the refractive index measured below the gap by 3% on average, while Abbe numbers were about a quarter too high, and absorption near the edge was often only half the measured."}, "notes": ["If p, d or f levels of Te form a band edge, spin–orbit coupling mixes them, which can shrink the spread between polarisations.", "The onsets share the error of HSE06's gap. In our tests on 150 semiconductors to which it gave 1 to 4 eV, HSE06 missed the measured gap by 0.3 eV on average, and was up to about 1 eV too narrow in ionic ones.", "The remaining notes are on the crystal's structure and ground state.", "Without spin–orbit coupling, a narrow gap in r²SCAN+rVV10 of a compound of Sb, Te, Hg or Tl can be too wide as well as too narrow."], "caution": "Some of these results are doubtful; see the notes after them.", "values": {"refractive_index_at_long_wavelengths": 2.87, "electronic_permittivity": 8.24, "refractive_index_at_589_nm": 3.23, "refractive_index_at_589_nm_by_polarisation": {"at 8° from a": 3.09, "along b": 3.2, "nearly perpendicular to the ab plane": 3.39}, "birefringence_at_long_wavelengths": 0.212, "birefringence_at_589_nm": 0.302, "abbe_number": null, "onset_of_direct_absorption_at_1_per_μm_eV": 1.22, "onset_above_band_gap_eV": 0.09, "onset_of_direct_absorption_at_10_per_μm_eV": 2.15, "direct_absorption_at_589_nm_per_μm": 6.9, "efficiency_of_an_ideal_solar_cell_0.5_μm_thick_by_direct_absorption_percent": 28.8}, "structure": {"cell": {"a": 11.763, "b": 6.815, "c": 7.263, "beta": 119.81}, "sites": [["Ga", "4a", 0, 0.0786, 0], ["Ga", "4a", 0.1585, 0.4209, 0.4752], ["Te", "4a", 0.2207, 0.0904, 0.6556], ["Se", "4a", 0.366, 0.3959, 0.1117], ["S", "4a", 0.0358, 0.4128, 0.103]], "relaxed_in": "r²SCAN+rVV10", "starting_structure": "a calculated one from the Open Quantum Materials Database"}, "ground_state": {"method": "r²SCAN+rVV10", "program": "dft", "energy_above_hull_meV_per_atom": 62, "magnetic_order": "none"}, "notes_on_the_results": {"notes": ["Every transition is moved up by 0.40 eV, which makes the least direct gap 1.14 eV, as in HSE06. That is also its band gap, to within 0.02 eV.", "The transition across r²SCAN+rVV10's least direct gap, at Γ, is allowed: its Kane energy 2|p|²/m is 1.93 eV, as a mean over polarisations.", "Some polarisation reaches 1 per μm at 1.15 eV, and at 1.68 eV all of them do, a spread of 0.52 eV. The first polarisation lies at 7° from c and the last at 19° from a, 87° apart.", "Up to 8 eV, the mean ε₂, smoothed by 0.1 eV, has a peak of 11 at 4.8 eV.", "Light of 589 nm lies above the direct gap, so the index there is the real part of a complex one, which we haven't tested and which can change fast with the wavelength. The mean index rises by 0.0094 from 656 to 486 nm, for an Abbe number of 237.1, which doesn't count, since the crystal absorbs at or near those wavelengths.", "Sunlight (AM1.5G) offers 43.5 mA/cm² above the band gap of 1.13 eV, of which a film 500 nm thick on a mirror, with no reflection at its front, absorbs 37.6. With only the radiative loss of a perfect absorber with that gap, a film's efficiency would be 28.8%."]}, "run_times": {"this_property": ["HSE06 single point with band energies (10 atoms, 60 k-points, bands at 6 k-points): 66 s on 16 vCPUs (Intel Xeon).", "r²SCAN+rVV10 single point with independent-particle optics (10 atoms, 135 k-points, 111 bands, k·p interpolation between the k-points): 6.3 min on 4 vCPUs (Intel Xeon).", "r²SCAN+rVV10 single point with independent-particle optics (10 atoms, 135 k-points, 1 k-point for the optics, 16 empty bands): 4.0 min on 4 vCPUs (Intel Xeon).", "Together these used 59 vCPU-minutes."]}}